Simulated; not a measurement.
{"formula": "K2PdC2", "space_group": "P-3m1", "property": "dielectric response", "method": {"name": "r²SCAN perturbation theory, at 0 K", "program": "dft", "known_error": "In our tests against measurements, in r²SCAN, electronic permittivities under 5, in transition metals' compounds, were typically 10% off (4 crystals), and static ones under 20 were 4% off (85, mostly measured at room temperature)."}, "notes": ["The indices and the reflectance, at normal incidence, hold well below the gap and above the vibrations, and the polarisability is by Clausius and Mossotti's relation. A single permittivity is a mean over directions, and the single index and the reflectance follow from the mean electronic permittivity. The principal indices are listed lowest first, and the birefringence is their spread.", "Tensors have x along a and y in the plane of a and b, and a Born tensor is that of the atom at its site's listed position, with a row for each direction of the field.", "The listed frequencies are harmonic, at Γ and transverse, with each degenerate set given once. Stability away from Γ wasn't calculated.", "The remaining notes are on the crystal's structure and ground state.", "In an intermetallic compound, boride, carbide or silicide of a transition metal, the gap in r²SCAN can be too wide as well as too narrow."], "values": {"static_permittivity": 9.96, "electronic_permittivity": 4.95, "ionic_permittivity": 5.01, "refractive_index": 2.23, "principal_refractive_indices": [1.854, 1.854, 2.825], "birefringence": 0.971, "reflectance_below_the_gap": 0.144, "electronic_polarisability_Å3_per_formula_unit": 16.2, "static_permittivity_tensor": [[5.7, 0, 0], [0, 5.7, 0], [0, 0, 18.5]], "electronic_permittivity_tensor": [[3.44, 0, 0], [0, 3.44, 0], [0, 0, 7.98]], "born_charges_e": [{"site": "K", "mean": 1.09, "tensor": [[1.15, 0, 0], [0, 1.15, 0], [0, 0, 0.98]]}, {"site": "Pd", "mean": -1.48, "tensor": [[-0.9, 0, 0], [0, -0.9, 0], [0, 0, -2.62]]}, {"site": "C", "mean": -0.35, "tensor": [[-0.7, 0, 0], [0, -0.7, 0], [0, 0, 0.34]]}], "infrared_active_frequencies_cm-1": [55, 129, 313, 512], "permittivity_that_each_adds": [3.48, 1.28, 0.22, 0.03], "other_optical_frequencies_cm-1": [100, 126, 366, 1868], "highest_polar_longitudinal_frequency_cm-1": 515}, "structure": {"cell": {"a": 5.113, "c": 5.26}, "sites": [["K", "2d", "1/3", "2/3", 0.2826], ["Pd", "1a", 0, 0, 0], ["C", "2c", 0, 0, 0.38]], "relaxed_in": "r²SCAN", "starting_structure": "a calculated one from the Materials Project"}, "measured": ["The measured highest zone-centre phonon that isn't an LO mode is 1850 cm⁻¹, the C–C stretch (quoted by Billetter, thesis, 2010).", "A measured frequency includes anharmonicity, which a harmonic one leaves out, and a mode that the measurement doesn't see can lie higher."], "ground_state": {"method": "r²SCAN", "program": "dft", "energy_above_hull_meV_per_atom": 0, "magnetic_order": "none"}, "notes_on_the_results": {"notes": ["Of the 5.01 that the ions add to the mean permittivity, 3.48 comes from the vibration at 55 cm⁻¹ (kinetic energy 63% K and 30% Pd) and 1.28 from that at 129 cm⁻¹ (60% K and 39% Pd). The polar vibrations' mean frequency, weighted by what each adds and taken over inverse squares, is 64 cm⁻¹.", "The lowest optical vibration's kinetic energy is 63% K and 30% Pd, and the highest one's 100% C.", "The structure's symmetry forbids piezoelectricity."]}, "run_times": {"this_property": ["r²SCAN DFPT Γ-point phonons, permittivity and Born charges with their ground state (5 atoms, 135 k-points, 972-point k-mesh for the density and further k-points of its own for the field's response): 70 s on 4 vCPUs (AMD EPYC).", "r²SCAN DFPT Γ-point phonons with their ground state (5 atoms, 600 k-points): 16 s on 16 vCPUs (AMD EPYC).", "Together these used 8.9 vCPU-minutes."]}}